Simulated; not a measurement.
{"formula": "C3H5KN4O3S", "space_group": "P2_1/c", "property": "effective masses", "method": {"name": "r²SCAN+rVV10 without spin–orbit coupling or phonons, as the bare bands' conductivity masses, averaged over each edge's carriers at 300 K", "program": "The DFT code and BoltzTraP2 26.3.1"}, "notes": ["The layers lie in the bc plane.", "A carrier's mass is the harmonic mean over directions.", "The distance to the next band is the least at one k-point, among the states within 0.1 eV of the edge.", "A density-of-states mass gives the effective density of states at 300 K, and can lie under the conductivity mass where a band isn't parabolic.", "Values are capped at 50 mₑ. A heavier mass is only rough, and the interpolation's noise can make it far too light.", "The remaining notes are on the crystal's structure and ground state.", "The gap in r²SCAN+rVV10 is typically 20 to 30% too narrow, by our tests."], "caution": "Some of these results are doubtful; see the notes after them.", "structure": {"cell": {"a": 10.123, "b": 9.529, "c": 8.138, "beta": 108.74}, "sites": [["K", "4e", 0.0731, 0.2234, 0.0244], ["C", "4e", 0.2562, 0.0065, 0.4172], ["C", "4e", 0.3499, 0.5754, 0.3658], ["C", "4e", 0.3791, 0.6187, 0.2012], ["O", "4e", 0.1088, 0.0447, 0.7234], ["O", "4e", 0.1121, 0.7074, 0.2783], ["O", "4e", 0.1644, 0.544, 0.5195], ["N", "4e", 0.2658, 0.1335, 0.3572], ["N", "4e", 0.3511, 0.5049, 0.075], ["N", "4e", 0.3689, 0.199, 0.4827], ["N", "4e", 0.4212, 0.1166, 0.6139], ["H", "4e", 0.1859, 0.5766, 0.8524], ["H", "4e", 0.3142, 0.7077, 0.1395], ["H", "4e", 0.3908, 0.029, 0.9087], ["H", "4e", 0.3988, 0.6509, 0.468], ["H", "4e", 0.4884, 0.6483, 0.2322], ["S", "4e", 0.1693, 0.5693, 0.3444]], "relaxed_in": "r²SCAN+rVV10", "starting_structure": "a measured one from the Crystallography Open Database"}, "values": {"electron_mass_mₑ": 9.2, "electron_masses_by_direction_mₑ": {"along c": 4.3, "along b": 11, "normal to the bc plane": "over 50"}, "electron_mass_within_layers_mₑ": 6.2, "electron_density_of_states_mass_mₑ": 8.3, "effective_density_of_conduction_states_at_300_K_per_cm3": 6e+20, "conduction_bottom_at": "Γ", "distance_to_the_next_conduction_band_eV": 0.0, "hole_mass_mₑ": 16, "hole_masses_by_direction_mₑ": {"along b": 9.4, "along c": 12, "normal to the bc plane": "over 50"}, "hole_mass_within_layers_mₑ": 10, "hole_density_of_states_mass_mₑ": 11, "effective_density_of_valence_states_at_300_K_per_cm3": 8.6e+20, "valence_top_at": "Γ", "distance_to_the_next_valence_band_eV": 0.0}, "ground_state": {"method": "r²SCAN+rVV10", "program": "dft", "energy_above_hull_meV_per_atom": 245, "magnetic_order": "none"}, "notes_on_the_results": {"notes": ["Electrons, whose edge lies at Γ: 4.31 mₑ along c, 10.7 along b and 430 normal to the bc plane, with a harmonic mean of 9.16. Within the layers the mass runs from 4.31 mₑ along c to 10.7 along b, with a harmonic mean of 6.15. Their density-of-states mass, with all bands and valleys, is 8.33 mₑ. At the edge's own wavevector, the next band lies 0.10 eV higher. Among the states within 0.1 eV of the edge, that vertical distance falls to zero.", "Holes, whose edge lies at Γ: 9.43 mₑ along b, 11.9 along c and 1500 normal to the bc plane, with a harmonic mean of 15.7. Within the layers the mass runs from 9.43 mₑ along b to 11.9 along c, with a harmonic mean of 10.5. Their density-of-states mass, with all bands and valleys, is 10.6 mₑ. At the edge's own wavevector, the next band lies 0.09 eV lower. Among the states within 0.1 eV of the edge, that vertical distance falls to zero.", "The remaining notes are on the crystal's structure and ground state.", "Its volume ends 6% smaller than in the measured structure from which it began. The calculation leaves out thermal and zero-point expansion."], "on_the_method": {"known_error": "We have no test on bands as narrow as its electrons' and holes', whose masses depend strongly on the functional, and whose real carriers often hop as small polarons."}}, "run_times": {"this_property": ["r²SCAN+rVV10 single point with band energies, 6 runs (68 atoms, 16 k-points): from 12 s (bands at 1 k-point) to 2.1 min (bands at 152 k-points) on 16 vCPUs (AMD EPYC), summing to 7.3 min.", "BoltzTraP2, band interpolation and Boltzmann transport (68 atoms, 8 bands, 257 irreducible k-points): 3 s on 4 vCPUs (AMD EPYC).", "Together these used 1.9 vCPU-hours."]}}